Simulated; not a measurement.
{"formula": "Cu2HgSnTe4", "space_group": "I-42m", "property": "surface energy and work function", "of": {"face": "(1 0 1)", "termination": "half a plane of Hg, with Te at 0.61 Å beneath it as cut"}, "method": {"name": "r²SCAN+rVV10 on a slab", "program": "dft", "known_error": "In our r²SCAN tests, work functions were 0.2 eV too low on average and up to 0.7 (37 faces of 16 crystals), and five elements' mean surface energies within 21% of measurement; compounds' are untested."}, "notes": ["The surface stress is rough: in our test on one face of a metal, it went from 0.8 to 1.9 N/m with the mesh and the thickness.", "The cut leaves half of one plane on each side, and a face that ends in a whole plane can have very different values.", "The cut breaks 4.7 Cu–Te (2.57 Å) and 4.7 Hg–Te (2.83 Å) bonds per nm², for the two new faces together.", "The slab is bare and stoichiometric. A learned potential (PET-OMat) chose its cut and starting positions, from which r²SCAN+rVV10 relaxed it. A reconstruction may have been missed, and no other thickness was tried.", "The values leave out spin–orbit coupling.", "The remaining notes are on the crystal's structure and ground state.", "r²SCAN+rVV10 puts Cu's and Ag's filled d levels too high, so such a compound's gap is typically 0.6 to 1.1 eV too narrow, and can close."], "caution": "Some of these results are doubtful; see the notes after them.", "values": {"surface_energy_J_per_m2": 0.48, "work_function_eV": null, "tensile_surface_stress_averaged_over_directions_N_per_m": 0.0, "outer_atoms_move_out_from_slab_middle_A": {"Hg": -1.17}}, "structure": {"cell": {"a": 6.222, "c": 12.291}, "sites": [["Cu", "4d", 0, 0.5, 0.25], ["Hg", "2a", 0, 0, 0], ["Sn", "2b", 0, 0, 0.5], ["Te", "8i", 0.2476, 0.2476, 0.3574]], "relaxed_in": "r²SCAN+rVV10", "starting_structure": "a calculated one from the Materials Project", "slab": {"atoms": 48, "thickness_A": 16.7, "surface_cell": {"a": 6.22, "b": 13.78, "gamma": 90.0}}}, "ground_state": {"method": "r²SCAN+rVV10", "program": "dft", "energy_above_hull_meV_per_atom": 2, "magnetic_order": "none"}, "notes_on_the_results": {"notes": ["The crystal has next to no gap, but the slab has one of 0.40 eV, and its Fermi level is taken at the middle of that. So its levels are unreliable, and aren't given as values.", "Relaxing moves Hg atoms by up to 1.2 Å, so the values are of a face that has rearranged, and may no longer end as it was cut."]}, "run_times": {"this_property": ["The learned potential PET-OMat, first guess at the structure, which DFT may not use (8 atoms): 7 s on 4 vCPUs (Intel Xeon).", "The learned potential PET-OMat, screening and relaxations of candidate slabs, 3 runs (at most 112 atoms): from 72 s (1 face) to 4.8 min (13 faces) on 16 vCPUs (AMD EPYC), summing to 7.3 min.", "r²SCAN+rVV10 relaxation in a fixed cell, 3 runs (cell with vacuum): from 3.1 min (24 atoms, 36 k-points, 4 steps) to 27 min (48 atoms, 18 k-points, 5 steps) on 16 vCPUs, summing to 36 min.", "r²SCAN+rVV10 single point, 6 runs: from 28 s (8 atoms, 891 k-points) to 6.3 min (48 atoms, 36 k-points, cell with vacuum) on 16 vCPUs (AMD EPYC), summing to 12 min.", "r²SCAN+rVV10 single point with band energies, 2 runs (cell with vacuum): 1.8 min (24 atoms, 81 k-points, bands at 16 k-points) and 20 min (48 atoms, 36 k-points, bands at 14 k-points) on 16 vCPUs (AMD EPYC).", "Together these used 21 vCPU-hours.", "These runs were for 3 cuts of its faces together."]}}